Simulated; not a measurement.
{"material": "amorphous Sc₀.₇Zr₀.₃O₁.₆₅ on In₂AsP", "family": "amorphous insulators on silicon, germanium and other cubic channels", "design": {"channel": "In2AsP", "host": "Sc", "guest": "Zr", "share": 0.3, "nitrogen": 0}, "what": "one periodic stack of amorphous Sc₀.₇Zr₀.₃O₁.₆₅ and In₂AsP(001), with two interfaces", "formula": "In48Sc40Zr17As20O106P20", "method": "A stack is periodic, with two abrupt interfaces on In₂AsP(001), and has no native oxide, interlayer, hydrogen or fixed charge. Both of the channel's faces end in In. The insulator has just enough extra anions to take the electrons of the faces' cut bonds. The channel is an unstrained, ordered cell of eight atoms, and not a random alloy. The insulator was melted and quenched between the faces by the learned potential PET-MAD, with every mass set to 25 u, under restraints that keep the channel whole, its back bonds free of anions, the anions apart and the film unpolarised. Then r²SCAN relaxed it for up to about eight steps at one k-point, with the channel's inner planes held, and lined up the two sides by the potentials at their atoms. The insulator's edges are medians over 6 cells of the glass alone, which PET-MAD quenched and r²SCAN relaxed. They are from PBE0 with 1/ε∞ of exact exchange, in one snapshot of PET-MAD's zero-point and 300 K vibrations. The channel's edges are HSE06's at r²SCAN's lattice, with the valence edge raised as spin–orbit coupling raises r²SCAN's. The code is our DFT code, but for the channel's lattice and spin–orbit shift and the glass's ε∞, which are VASP's.", "check_against_measurements": {"summary": "This method failed its check, against internal photoemission from one group on 12 channels and photoemission from seven groups on silicon. Between channels, a change in the insulator's conduction edge over the channel's valence edge was 0.68 eV off (root mean square), where 0.5 was allowed and predicting no change gives 0.70. A change of insulator was 0.69 eV off for electrons, against 0.64, and 0.87 for holes, against 0.92. Without silica, both were about twice as far off as predicting no change. Against internal photoemission, the conduction edges of insulators other than silica lay 0.5 eV too low on silicon, on average, and 0.5 eV too high on germanium. Barriers for holes were 0.7 eV too high on average, and Al₂O₃'s and HfO₂'s on silicon 0.9 to 2.3 eV too high. Nine of the alloy channels weren't compared, SiGe among them. The channel's gap, which the barrier for electrons subtracts, is unchecked, as are the density, the permittivity and the bonds.", "properties": {}}, "caveats": ["The potential feels no long-range field, and it sets where the ions near the interface end up, and so the interface's dipole. Melting eight pairs again in r²SCAN moved their mean barriers by up to 0.7 eV, and the standard errors leave that out.", "A stack has a gap if r²SCAN gives it over 0.3 eV at its one k-point. The others are averaged in, and the mean is unsound if they are the majority.", "By our own rule, a cell is partly crystallised if its cations' strongest Bragg peak is over half a perfect crystal's. Glassy ones have 0.15 to 0.4 of it, and some lie between.", "The hybrid's gaps of these glasses can miss those of real films by about 2 eV either way. Silica's is 9.9 eV against a measured 8.9 (Afanas'ev and Stesmans, 2000)."], "this_stack": {"electron_barrier_ev": 3.134, "hole_barrier_ev": 1.948, "r2scan_gap_at_one_k_point_ev": 1.117}, "mean_of_all_stacks": {"electron_barrier_ev": 2.983, "hole_barrier_ev": 2.099, "percent_with_a_gap": 100.0}, "partly_crystallised": false, "strongest_bragg_peak_of_the_cations": 0.234, "mean_atom_of_the_channel_faces": {"bonds_to_insulator_anions": 2.312, "bonds_to_insulator_cations": 0.25, "bonds_along_the_face": 0.0, "share_with_under_four_bonds": 0.062}, "largest_force_left_ev_angstrom": 0.058, "quench_ps": 13.8, "structure_from_learned_potential": {"lattice_angstrom": [[12.012, 0.0, 0.0], [0.0, 12.012, 0.0], [0.0, 0.0, 33.186]], "sites_fractional": [["In", 0.0085, 0.0256, 0.4642], ["In", 0.2357, 0.2495, 0.4476], ["In", 0.9676, 0.4683, 0.4444], ["In", 0.2643, 0.7744, 0.4542], ["In", 0.5014, 0.0136, 0.4686], ["In", 0.7419, 0.2489, 0.4508], ["In", 0.5099, 0.5124, 0.4549], ["In", 0.7722, 0.8001, 0.4608], ["P", 0.12, 0.3749, 0.4033], ["As", 0.3852, 0.1258, 0.4099], ["P", 0.1207, 0.8836, 0.4123], ["As", 0.3758, 0.6302, 0.4091], ["P", 0.6241, 0.382, 0.4077], ["As", 0.88, 0.1245, 0.4084], ["P", 0.6223, 0.8849, 0.4119], ["As", 0.8671, 0.6373, 0.4116], ["In", 0.0, 0.245, 0.3602], ["In", 0.2465, 0.001, 0.3642], ["In", 0.007, 0.7525, 0.3645], ["In", 0.2481, 0.5041, 0.3617], ["In", 0.5063, 0.2522, 0.3622], ["In", 0.7465, 0.9994, 0.3636], ["In", 0.5115, 0.7555, 0.3636], ["In", 0.748, 0.5065, 0.3626], ["P", 0.125, 0.125, 0.3167], ["As", 0.375, 0.375, 0.3167], ["P", 0.125, 0.625, 0.3167], ["As", 0.375, 0.875, 0.3167], ["P", 0.625, 0.125, 0.3167], ["As", 0.875, 0.375, 0.3167], ["P", 0.625, 0.625, 0.3167], ["As", 0.875, 0.875, 0.3167], ["In", 0.004, 0.0, 0.2715], ["In", 0.246, 0.25, 0.2715], ["In", 0.004, 0.5, 0.2715], ["In", 0.246, 0.75, 0.2715], ["In", 0.504, 0.0, 0.2715], ["In", 0.746, 0.25, 0.2715], ["In", 0.504, 0.5, 0.2715], ["In", 0.746, 0.75, 0.2715], ["P", 0.125, 0.375, 0.2262], ["As", 0.375, 0.125, 0.2262], ["P", 0.125, 0.875, 0.2262], ["As", 0.375, 0.625, 0.2262], ["P", 0.625, 0.375, 0.2262], ["As", 0.875, 0.125, 0.2262], ["P", 0.625, 0.875, 0.2262], ["As", 0.875, 0.625, 0.2262], ["In", 0.004, 0.25, 0.181], ["In", 0.246, 0.0, 0.181], ["In", 0.004, 0.75, 0.181], ["In", 0.246, 0.5, 0.181], ["In", 0.504, 0.25, 0.181], ["In", 0.746, 0.0, 0.181], ["In", 0.504, 0.75, 0.181], ["In", 0.746, 0.5, 0.181], ["P", 0.125, 0.125, 0.1357], ["As", 0.375, 0.375, 0.1357], ["P", 0.125, 0.625, 0.1357], ["As", 0.375, 0.875, 0.1357], ["P", 0.625, 0.125, 0.1357], ["As", 0.875, 0.375, 0.1357], ["P", 0.625, 0.625, 0.1357], ["As", 0.875, 0.875, 0.1357], ["In", 0.9986, 0.0068, 0.0906], ["In", 0.2289, 0.2619, 0.0899], ["In", 0.001, 0.5065, 0.086], ["In", 0.238, 0.7564, 0.0918], ["In", 0.5082, 0.9938, 0.0911], ["In", 0.749, 0.2499, 0.0928], ["In", 0.4988, 0.509, 0.0941], ["In", 0.7531, 0.7506, 0.0859], ["P", 0.1083, 0.3766, 0.0358], ["As", 0.3614, 0.121, 0.0547], ["P", 0.1165, 0.8807, 0.0452], ["As", 0.3772, 0.6393, 0.0491], ["P", 0.6342, 0.3928, 0.0546], ["As", 0.8748, 0.136, 0.0428], ["P", 0.6365, 0.8891, 0.0406], ["As", 0.8823, 0.634, 0.0329], ["In", 0.948, 0.2708, 0.985], ["In", 0.2534, 0.9949, 0.0052], ["In", 0.0122, 0.7787, 0.9887], ["In", 0.28, 0.4818, 0.0099], ["In", 0.5055, 0.2529, 0.0258], ["In", 0.7152, 0.0558, 0.9971], ["In", 0.5029, 0.7646, 0.0019], ["In", 0.7341, 0.4963, 0.9975], ["O", 0.8422, 0.767, 0.5165], ["O", 0.9755, 0.2369, 0.7235], ["O", 0.8489, 0.7619, 0.606], ["O", 0.0804, 0.0759, 0.7886], ["O", 0.2878, 0.4004, 0.8099], ["O", 0.1596, 0.1153, 0.4782], ["Zr", 0.4001, 0.8767, 0.8389], ["Sc", 0.2446, 0.2683, 0.6002], ["O", 0.5953, 0.5912, 0.8784], ["O", 0.2426, 0.6042, 0.8778], ["O", 0.2184, 0.2548, 0.712], ["Sc", 0.6527, 0.8561, 0.7001], ["O", 0.5977, 0.8389, 0.8287], ["O", 0.65, 0.1391, 0.4887], ["O", 0.5097, 0.7759, 0.7182], ["O", 0.3157, 0.133, 0.869], ["O", 0.3424, 0.4484, 0.7368], ["Zr", 0.646, 0.1144, 0.6733], ["Sc", 0.7126, 0.2538, 0.8115], ["O", 0.4587, 0.5257, 0.6348], ["O", 0.0146, 0.934, 0.6049], ["Sc", 0.1756, 0.9987, 0.6189], ["O", 0.6066, 0.0061, 0.7234], ["O", 0.8073, 0.4414, 0.7543], ["O", 0.6192, 0.3124, 0.6619], ["Zr", 0.1845, 0.9763, 0.751], ["O", 0.1931, 0.7576, 0.6107], ["Sc", 0.6715, 0.2692, 0.9312], ["O", 0.4992, 0.5113, 0.8128], ["O", 0.7247, 0.6434, 0.7953], ["Sc", 0.2807, 0.6737, 0.9269], ["O", 0.8023, 0.3571, 0.965], ["O", 0.241, 0.5742, 0.667], ["O", 0.1195, 0.0375, 0.7006], ["O", 0.1076, 0.3328, 0.5634], ["O", 0.3566, 0.8937, 0.4908], ["Zr", 0.781, 0.6134, 0.7409], ["O", 0.8673, 0.2023, 0.8007], ["O", 0.7957, 0.9671, 0.5728], ["Sc", 0.1795, 0.4584, 0.7695], ["Sc", 0.5539, 0.4162, 0.8617], ["Zr", 0.0132, 0.1891, 0.5672], ["Zr", 0.2626, 0.4151, 0.6855], ["O", 0.6453, 0.4109, 0.5892], ["O", 0.2282, 0.1463, 0.6416], ["O", 0.4396, 0.019, 0.8112], ["O", 0.6379, 0.1052, 0.8215], ["Sc", 0.119, 0.8678, 0.9007], ["O", 0.4023, 0.3097, 0.5756], ["Sc", 0.9266, 0.8706, 0.7234], ["Zr", 0.4799, 0.1274, 0.8606], ["Sc", 0.4882, 0.0716, 0.7579], ["O", 0.4932, 0.1177, 0.6559], ["O", 0.2198, 0.661, 0.5021], ["Sc", 0.7768, 0.3272, 0.6222], ["Sc", 0.3891, 0.8622, 0.6081], ["O", 0.5365, 0.4104, 0.5063], ["O", 0.2561, 0.8933, 0.8077], ["O", 0.5036, 0.2242, 0.9121], ["O", 0.356, 0.5304, 0.9525], ["Zr", 0.2529, 0.0276, 0.5197], ["O", 0.0584, 0.0211, 0.8797], ["O", 0.6081, 0.9063, 0.5062], ["O", 0.8343, 0.384, 0.6765], ["O", 0.2286, 0.0084, 0.9421], ["O", 0.1357, 0.349, 0.6429], ["O", 0.6472, 0.5424, 0.7091], ["Sc", 0.3779, 0.9169, 0.9314], ["O", 0.7838, 0.7812, 0.7258], ["Zr", 0.5871, 0.6686, 0.8254], ["O", 0.2877, 0.8338, 0.8899], ["O", 0.0379, 0.485, 0.5018], ["O", 0.9453, 0.5988, 0.7302], ["Sc", 0.8991, 0.4151, 0.5311], ["Sc", 0.3586, 0.8453, 0.7001], ["O", 0.3983, 0.9069, 0.9909], ["Sc", 0.9869, 0.9585, 0.8209], ["O", 0.2688, 0.9288, 0.5711], ["O", 0.8852, 0.013, 0.6951], ["O", 0.14, 0.7442, 0.9476], ["O", 0.7782, 0.5282, 0.5239], ["O", 0.9291, 0.5093, 0.5801], ["O", 0.8444, 0.976, 0.862], ["O", 0.1843, 0.1244, 0.5673], ["O", 0.0387, 0.386, 0.7832], ["O", 0.2116, 0.5353, 0.5766], ["O", 0.7039, 0.957, 0.6514], ["O", 0.3635, 0.3137, 0.6523], ["O", 0.0603, 0.8165, 0.848], ["Zr", 0.912, 0.0327, 0.915], ["O", 0.3839, 0.3459, 0.9965], ["Sc", 0.1534, 0.7666, 0.7994], ["Sc", 0.7338, 0.0177, 0.5187], ["Sc", 0.5281, 0.5866, 0.9345], ["O", 0.3966, 0.1193, 0.5105], ["O", 0.9661, 0.8982, 0.9438], ["Sc", 0.863, 0.1198, 0.7428], ["O", 0.3773, 0.7297, 0.5649], ["O", 0.8455, 0.9706, 0.7796], ["O", 0.6477, 0.6904, 0.5656], ["O", 0.3927, 0.4343, 0.8799], ["O", 0.2563, 0.2862, 0.9205], ["O", 0.8732, 0.2864, 0.5706], ["Sc", 0.8667, 0.023, 0.6312], ["Zr", 0.3339, 0.5577, 0.8329], ["O", 0.4008, 0.7411, 0.6512], ["O", 0.0437, 0.8669, 0.7697], ["O", 0.3483, 0.0094, 0.7304], ["O", 0.6203, 0.6238, 0.9807], ["Sc", 0.6279, 0.5254, 0.5408], ["O", 0.4613, 0.2751, 0.8298], ["Zr", 0.1879, 0.7713, 0.5489], ["O", 0.0097, 0.1666, 0.9391], ["O", 0.4149, 0.7111, 0.8258], ["Sc", 0.694, 0.8302, 0.606], ["O", 0.5453, 0.6364, 0.4984], ["O", 0.5389, 0.88, 0.5845], ["Zr", 0.5249, 0.7729, 0.5351], ["O", 0.6157, 0.3429, 0.7721], ["O", 0.7267, 0.1975, 0.7233], ["Sc", 0.7213, 0.9607, 0.8211], ["O", 0.4411, 0.7394, 0.9399], ["O", 0.1234, 0.2465, 0.8551], ["Zr", 0.6952, 0.3714, 0.7159], ["Sc", 0.8552, 0.6543, 0.5591], ["Sc", 0.9537, 0.4141, 0.7278], ["O", 0.572, 0.4189, 0.9332], ["O", 0.4754, 0.9673, 0.8877], ["Sc", 0.3111, 0.6283, 0.6169], ["Sc", 0.1927, 0.4913, 0.5185], ["Sc", 0.3523, 0.1501, 0.6848], ["O", 0.0248, 0.7365, 0.5591], ["O", 0.0193, 0.7929, 0.6836], ["O", 0.768, 0.1632, 0.6329], ["O", 0.3112, 0.9455, 0.6527], ["O", 0.2925, 0.3605, 0.4946], ["O", 0.8679, 0.348, 0.4751], ["Sc", 0.943, 0.8941, 0.5441], ["O", 0.4433, 0.2167, 0.7374], ["O", 0.113, 0.4682, 0.7143], ["Sc", 0.1611, 0.1452, 0.9051], ["O", 0.8493, 0.952, 0.4824], ["O", 0.028, 0.602, 0.6429], ["O", 0.9641, 0.0761, 0.5276], ["Sc", 0.0321, 0.2347, 0.8052], ["O", 0.2265, 0.8123, 0.7334], ["Sc", 0.072, 0.4776, 0.6067], ["Sc", 0.2849, 0.2961, 0.8568], ["Sc", 0.5309, 0.6481, 0.6761], ["Zr", 0.4003, 0.3527, 0.936], ["Zr", 0.0886, 0.1951, 0.6807], ["Sc", 0.0859, 0.6374, 0.6948], ["Zr", 0.5042, 0.3728, 0.6216], ["Sc", 0.0131, 0.7642, 0.623], ["O", 0.7723, 0.1041, 0.9382], ["O", 0.1159, 0.9038, 0.5158], ["O", 0.643, 0.7423, 0.6543], ["O", 0.2063, 0.6072, 0.7938], ["O", 0.0017, 0.144, 0.6261], ["O", 0.687, 0.3112, 0.8678], ["Sc", 0.4457, 0.354, 0.7734], ["O", 0.6122, 0.188, 0.9836], ["Sc", 0.4295, 0.2878, 0.5178]]}, "structure_after_r2scan": {"lattice_angstrom": [[12.012, 0.0, 0.0], [0.0, 12.012, 0.0], [0.0, 0.0, 33.186]], "sites_fractional": [["In", 0.0089, 0.0107, 0.4642], ["In", 0.2321, 0.2398, 0.4467], ["In", 0.9626, 0.4577, 0.4452], ["In", 0.2642, 0.7662, 0.4525], ["In", 0.5054, 0.9977, 0.4674], ["In", 0.742, 0.2349, 0.4513], ["In", 0.5142, 0.4974, 0.4536], ["In", 0.7665, 0.7869, 0.4617], ["P", 0.1176, 0.3697, 0.403], ["As", 0.3855, 0.1205, 0.4098], ["P", 0.12, 0.8766, 0.4111], ["As", 0.378, 0.6204, 0.4091], ["P", 0.6282, 0.3714, 0.4068], ["As", 0.8815, 0.1149, 0.4082], ["P", 0.6224, 0.8767, 0.4108], ["As", 0.866, 0.6298, 0.412], ["In", 0.9967, 0.2412, 0.3606], ["In", 0.2455, 0.9995, 0.3648], ["In", 0.0036, 0.7479, 0.3647], ["In", 0.2457, 0.5007, 0.3623], ["In", 0.5027, 0.2482, 0.3622], ["In", 0.7439, 0.9961, 0.3639], ["In", 0.5079, 0.7507, 0.3638], ["In", 0.7469, 0.5036, 0.3627], ["P", 0.125, 0.125, 0.3167], ["As", 0.375, 0.375, 0.3167], ["P", 0.125, 0.625, 0.3167], ["As", 0.375, 0.875, 0.3167], ["P", 0.625, 0.125, 0.3167], ["As", 0.875, 0.375, 0.3167], ["P", 0.625, 0.625, 0.3167], ["As", 0.875, 0.875, 0.3167], ["In", 0.004, 0.0, 0.2715], ["In", 0.246, 0.25, 0.2715], ["In", 0.004, 0.5, 0.2715], ["In", 0.246, 0.75, 0.2715], ["In", 0.504, 0.0, 0.2715], ["In", 0.746, 0.25, 0.2715], ["In", 0.504, 0.5, 0.2715], ["In", 0.746, 0.75, 0.2715], ["P", 0.125, 0.375, 0.2262], ["As", 0.375, 0.125, 0.2262], ["P", 0.125, 0.875, 0.2262], ["As", 0.375, 0.625, 0.2262], ["P", 0.625, 0.375, 0.2262], ["As", 0.875, 0.125, 0.2262], ["P", 0.625, 0.875, 0.2262], ["As", 0.875, 0.625, 0.2262], ["In", 0.004, 0.25, 0.181], ["In", 0.246, 0.0, 0.181], ["In", 0.004, 0.75, 0.181], ["In", 0.246, 0.5, 0.181], ["In", 0.504, 0.25, 0.181], ["In", 0.746, 0.0, 0.181], ["In", 0.504, 0.75, 0.181], ["In", 0.746, 0.5, 0.181], ["P", 0.125, 0.125, 0.1357], ["As", 0.375, 0.375, 0.1357], ["P", 0.125, 0.625, 0.1357], ["As", 0.375, 0.875, 0.1357], ["P", 0.625, 0.125, 0.1357], ["As", 0.875, 0.375, 0.1357], ["P", 0.625, 0.625, 0.1357], ["As", 0.875, 0.875, 0.1357], ["In", 0.0004, 0.0045, 0.0901], ["In", 0.2309, 0.2588, 0.0893], ["In", 0.0031, 0.5025, 0.0856], ["In", 0.2408, 0.753, 0.0914], ["In", 0.5093, 0.9913, 0.0905], ["In", 0.7515, 0.2472, 0.0921], ["In", 0.4999, 0.5077, 0.0935], ["In", 0.7537, 0.7481, 0.0858], ["P", 0.1076, 0.3694, 0.0348], ["As", 0.3605, 0.1149, 0.0534], ["P", 0.1177, 0.8757, 0.0449], ["As", 0.3746, 0.6314, 0.0472], ["P", 0.6338, 0.3882, 0.0539], ["As", 0.8737, 0.1297, 0.0416], ["P", 0.634, 0.8809, 0.0395], ["As", 0.8815, 0.6277, 0.0328], ["In", 0.9435, 0.2593, 0.9821], ["In", 0.256, 0.9849, 0.0034], ["In", 0.0145, 0.7691, 0.9893], ["In", 0.2789, 0.4731, 0.0074], ["In", 0.5047, 0.2486, 0.0252], ["In", 0.7124, 0.0473, 0.9968], ["In", 0.5013, 0.7528, 0.0], ["In", 0.7348, 0.4876, 0.9963], ["O", 0.8467, 0.749, 0.5153], ["O", 0.9808, 0.2058, 0.7249], ["O", 0.8583, 0.7399, 0.6035], ["O", 0.0772, 0.0394, 0.7865], ["O", 0.2916, 0.375, 0.8074], ["O", 0.1615, 0.1014, 0.4764], ["Zr", 0.4024, 0.8507, 0.838], ["Sc", 0.2469, 0.2422, 0.6001], ["O", 0.5932, 0.5709, 0.8772], ["O", 0.2379, 0.6015, 0.8708], ["O", 0.2224, 0.2304, 0.711], ["Sc", 0.6574, 0.8261, 0.7], ["O", 0.596, 0.8147, 0.8258], ["O", 0.6524, 0.1172, 0.487], ["O", 0.5153, 0.7437, 0.7167], ["O", 0.3161, 0.1086, 0.8694], ["O", 0.349, 0.4204, 0.7348], ["Zr", 0.6484, 0.0846, 0.673], ["Sc", 0.7126, 0.2273, 0.81], ["O", 0.4629, 0.4999, 0.6326], ["O", 0.0215, 0.9126, 0.6038], ["Sc", 0.1851, 0.9704, 0.6173], ["O", 0.6093, 0.9763, 0.723], ["O", 0.812, 0.4106, 0.7527], ["O", 0.6229, 0.2844, 0.6604], ["Zr", 0.1878, 0.9296, 0.7502], ["O", 0.2018, 0.7436, 0.6098], ["Sc", 0.6676, 0.2542, 0.9304], ["O", 0.5016, 0.486, 0.8112], ["O", 0.7277, 0.6134, 0.7948], ["Sc", 0.2763, 0.6584, 0.9231], ["O", 0.7987, 0.3479, 0.9629], ["O", 0.2502, 0.5497, 0.6656], ["O", 0.128, 0.0087, 0.7011], ["O", 0.1009, 0.3096, 0.5629], ["O", 0.3588, 0.8858, 0.486], ["Zr", 0.7854, 0.5826, 0.7402], ["O", 0.8673, 0.1724, 0.8002], ["O", 0.8021, 0.9435, 0.5724], ["Sc", 0.1826, 0.4303, 0.7672], ["Sc", 0.5517, 0.3935, 0.8611], ["Zr", 0.0137, 0.1639, 0.5685], ["Zr", 0.2674, 0.3887, 0.6838], ["O", 0.6471, 0.3803, 0.5869], ["O", 0.2304, 0.1188, 0.641], ["O", 0.4315, 0.9953, 0.8113], ["O", 0.6334, 0.0783, 0.8176], ["Sc", 0.1189, 0.8599, 0.9044], ["O", 0.4007, 0.2905, 0.5739], ["Sc", 0.9285, 0.8392, 0.7256], ["Zr", 0.4795, 0.1029, 0.8601], ["Sc", 0.4921, 0.0418, 0.7584], ["O", 0.4965, 0.0893, 0.6552], ["O", 0.2245, 0.6479, 0.4993], ["Sc", 0.7774, 0.2967, 0.6212], ["Sc", 0.3992, 0.841, 0.6056], ["O", 0.5386, 0.3918, 0.5042], ["O", 0.2579, 0.8518, 0.8051], ["O", 0.4981, 0.2072, 0.9109], ["O", 0.3488, 0.5156, 0.9488], ["Zr", 0.2554, 0.0119, 0.5179], ["O", 0.0527, 0.0053, 0.8787], ["O", 0.6161, 0.8809, 0.5039], ["O", 0.839, 0.353, 0.6751], ["O", 0.2226, 0.9883, 0.9403], ["O", 0.1433, 0.325, 0.6411], ["O", 0.6531, 0.5134, 0.7075], ["Sc", 0.3773, 0.9007, 0.9296], ["O", 0.7867, 0.7507, 0.726], ["Zr", 0.5888, 0.6426, 0.8233], ["O", 0.2862, 0.8187, 0.8882], ["O", 0.0417, 0.4704, 0.5006], ["O", 0.9489, 0.57, 0.7283], ["Sc", 0.9122, 0.3892, 0.5322], ["Sc", 0.3664, 0.8182, 0.697], ["O", 0.4011, 0.8986, 0.9888], ["Sc", 0.9857, 0.9314, 0.8212], ["O", 0.2795, 0.9104, 0.5685], ["O", 0.8886, 0.9818, 0.6957], ["O", 0.1417, 0.7307, 0.948], ["O", 0.7892, 0.5031, 0.5234], ["O", 0.9374, 0.4878, 0.5799], ["O", 0.8394, 0.9548, 0.862], ["O", 0.1858, 0.1027, 0.5665], ["O", 0.0421, 0.3575, 0.7803], ["O", 0.214, 0.5205, 0.5743], ["O", 0.7083, 0.9274, 0.6511], ["O", 0.3679, 0.2847, 0.651], ["O", 0.0549, 0.7973, 0.8537], ["Zr", 0.9068, 0.0172, 0.914], ["O", 0.3818, 0.3365, 0.9945], ["Sc", 0.1474, 0.7296, 0.8108], ["Sc", 0.7375, 0.9971, 0.5188], ["Sc", 0.5242, 0.5713, 0.9328], ["O", 0.3988, 0.1042, 0.5085], ["O", 0.9661, 0.8868, 0.9441], ["Sc", 0.8649, 0.0898, 0.7423], ["O", 0.3846, 0.71, 0.5616], ["O", 0.8475, 0.9389, 0.7795], ["O", 0.6543, 0.662, 0.5652], ["O", 0.3873, 0.416, 0.8776], ["O", 0.2521, 0.2686, 0.9178], ["O", 0.8727, 0.2596, 0.5698], ["Sc", 0.871, 0.9956, 0.6321], ["Zr", 0.335, 0.5342, 0.8298], ["O", 0.4118, 0.7181, 0.6476], ["O", 0.0489, 0.8234, 0.7729], ["O", 0.3526, 0.9742, 0.7304], ["O", 0.6179, 0.6106, 0.9783], ["Sc", 0.6381, 0.4994, 0.5401], ["O", 0.4608, 0.2504, 0.8289], ["Zr", 0.1951, 0.7535, 0.5477], ["O", 0.0038, 0.155, 0.9363], ["O", 0.4179, 0.6854, 0.8236], ["Sc", 0.7015, 0.8018, 0.606], ["O", 0.5623, 0.6174, 0.4954], ["O", 0.5502, 0.8559, 0.5826], ["Zr", 0.5359, 0.7476, 0.5341], ["O", 0.6176, 0.3151, 0.7702], ["O", 0.7301, 0.1687, 0.722], ["Sc", 0.7207, 0.9351, 0.82], ["O", 0.4359, 0.7242, 0.9384], ["O", 0.127, 0.2198, 0.8504], ["Zr", 0.6994, 0.3424, 0.7143], ["Sc", 0.8667, 0.6314, 0.5568], ["Sc", 0.9588, 0.3874, 0.7256], ["O", 0.566, 0.4023, 0.9306], ["O", 0.4807, 0.9437, 0.8867], ["Sc", 0.3162, 0.607, 0.6159], ["Sc", 0.1971, 0.4819, 0.5159], ["Sc", 0.3548, 0.1164, 0.6847], ["O", 0.0326, 0.7153, 0.5576], ["O", 0.018, 0.7684, 0.6833], ["O", 0.7695, 0.1326, 0.6323], ["O", 0.3232, 0.9246, 0.6506], ["O", 0.2932, 0.3493, 0.4927], ["O", 0.8725, 0.3298, 0.4745], ["Sc", 0.9476, 0.872, 0.5448], ["O", 0.4447, 0.1846, 0.7369], ["O", 0.1181, 0.4443, 0.712], ["Sc", 0.1557, 0.1294, 0.9026], ["O", 0.8486, 0.9367, 0.4803], ["O", 0.0413, 0.5823, 0.6426], ["O", 0.9678, 0.053, 0.5272], ["Sc", 0.0332, 0.2034, 0.8005], ["O", 0.2257, 0.7812, 0.7231], ["Sc", 0.0798, 0.4563, 0.6064], ["Sc", 0.2869, 0.2711, 0.8543], ["Sc", 0.5374, 0.6189, 0.6745], ["Zr", 0.3952, 0.3356, 0.9341], ["Zr", 0.0935, 0.1626, 0.6816], ["Sc", 0.0964, 0.6183, 0.6958], ["Zr", 0.5062, 0.3462, 0.6203], ["Sc", 0.0206, 0.7408, 0.6229], ["O", 0.7681, 0.0916, 0.9375], ["O", 0.1244, 0.8841, 0.5137], ["O", 0.6523, 0.7122, 0.6537], ["O", 0.2077, 0.5806, 0.7904], ["O", 0.0013, 0.1218, 0.6275], ["O", 0.6825, 0.2856, 0.8666], ["Sc", 0.4478, 0.3259, 0.7718], ["O", 0.6087, 0.1787, 0.9831], ["Sc", 0.4286, 0.2726, 0.5162]]}, "definitions": "The barrier for holes is the channel's valence edge less the insulator's, and that for electrons is the insulator's conduction edge less the channel's. By our own rule, the glass's valence edge passes over one filled level for every 20 anions, which in oxides usually puts it 0.2 to 0.7 eV under the highest, and with nitrogen can put it further. Its conduction edge passes over up to as many empty levels that are spread over fewer than ten atoms.", "run_times": ["r²SCAN and HSE06 on the channel's crystal in our DFT code (8 atoms): 118 s on 16 vCPUs (AMD EPYC).", "melt, quench and vibrations of the glass with PET-MAD, 6 runs (106 atoms): 1,448 to 1,593 s each on 4 vCPUs (AMD EPYC, Intel Xeon).", "r²SCAN relaxation of the glass in our DFT code, 6 runs (106 atoms): 140 to 406 s each on 16 vCPUs (AMD EPYC, Intel Xeon).", "levels of the glass in our DFT code, once with HSE06 and twice with dielectric-dependent PBE0, 6 runs (106 atoms): 230 to 471 s each on 16 vCPUs (AMD EPYC, Intel Xeon).", "melt and quench of the insulator on the channel with PET-MAD, 10 runs (251 atoms): 441 to 1,296 s each on 16 vCPUs (AMD EPYC, Intel Xeon).", "r²SCAN relaxation of the stack in our DFT code, 10 runs (251 atoms): 242 to 664 s each on 16 vCPUs (AMD EPYC, Intel Xeon)."]}